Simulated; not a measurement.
{"formula": "LuO(NO3)", "space_group": "Aem2", "property": "band gap", "method": {"name": "HSE06, without phonons or spin–orbit coupling, but for the values that name the coupling", "program": "dft", "known_error": "In our tests on crystals other than halides to which it gave 4 to 6 eV, HSE06 missed 14 measured band gaps by 0.4 eV on average, nearly always too narrow, and 28 edges of absorption by as much, either way."}, "notes": ["HSE06's band edges were sought on its k-mesh, at points where the ground state's bands lie at or near their edges, and where its own levels pointed to a narrower gap. So a place that symmetry doesn't fix is usually taken from those bands, and is only rough.", "Coordinates of k are in the reciprocal axes of the conventional cell."], "caution": "The crystal's structure or ground state is in some doubt; see the notes after the results.", "structure": {"cell": {"a": 9.567, "b": 5.317, "c": 5.457}, "sites": [["Lu", "4c", 0.1154, 0.25, 0], ["N", "4c", 0.3419, 0.25, 0.3651], ["O", "4a", 0, 0, 0.241], ["O", "4c", 0.4473, 0.25, 0.48], ["O", "8d", 0.2792, 0.0476, 0.2948]], "relaxed_in": "r²SCAN+rVV10", "starting_structure": "a calculated one, made by putting other elements into a structure from the Materials Project or the Crystallography Open Database and relaxing it with the learned potential PET-OMat"}, "values": {"band_gap_eV": 4.48, "gap_type": "indirect", "valence_top_at": "near k = (0, 0, 0.46)", "conduction_bottom_at": "zone-boundary point k = (0.5, 0, 1)", "least_direct_gap_eV": 4.62, "least_direct_gap_at": "zone-boundary point k = (0.5, 0, 1)", "band_gap_with_spin_orbit_eV": 4.42}, "ground_state": {"method": "r²SCAN+rVV10", "program": "dft", "energy_above_hull_meV_per_atom": 36, "band_gap_eV": 3.14, "magnetic_order": "none"}, "notes_on_the_results": {"notes": ["The gap with spin–orbit coupling is HSE06's, less the 0.06 eV that the coupling takes from the gap in r²SCAN on this structure.", "The remaining notes are on the crystal's structure and ground state.", "The crystal's relaxation moved far from the starting structure.", "The crystal lies 36 meV per atom above another structure of this formula, one built by analogy with a form of YNO₄, in space group Pcca."]}, "run_times": {"this_property": ["HSE06 single point with band energies (12 atoms, 36 k-points, bands at 4 k-points): 14 s on 16 vCPUs (Intel Xeon).", "r²SCAN single point, 2 runs (12 atoms): 14 s (72 k-points) and 25 s (300 k-points) on 4 vCPUs (Intel Xeon).", "r²SCAN single point with band energies, 2 runs (12 atoms, 72 k-points): 14 s (bands at 17 k-points) and 32 s (bands at 99 k-points) on 4 vCPUs (Intel Xeon).", "r²SCAN+SOC single point with band energies (12 atoms, 72 k-points, with a search for the band edges over many further k-points): 14 s on 16 vCPUs (AMD EPYC).", "Together these used 13 vCPU-minutes.", "Of these, the runs added for a study of the band edges with spin–orbit coupling (methods run: r²SCAN, r²SCAN+SOC) used 9.4 vCPU-minutes.", "A calculation may also rest on runs that weren't added for it."]}}